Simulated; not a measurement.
{"material": "amorphous Al₀.₈Hf₀.₂O₁.₁₆N₀.₂₉ on GaN", "family": "amorphous insulators on GaN and silicon carbide", "design": {"channel": "GaN", "host": "Al", "guest": "Hf", "share": 0.2, "nitrogen": 0.2}, "what": "band alignment of amorphous Al₀.₈Hf₀.₂O₁.₁₆N₀.₂₉ on GaN(0001)", "method": "The line-up is the mean of 10 stacks in r²SCAN, and the insulator's edges are the median of 6 vibrating cells in dielectric-dependent PBE0. All were quenched with the learned potential PET-MAD. The channel's edges are HSE06's, with spin–orbit coupling. The code is our DFT code, but for the channel's lattice and spin–orbit shift and the permittivity, which are VASP's. The interfaces are abrupt, with no interlayer. A stack has a gap if r²SCAN gives it over 0.3 eV at its one k-point. The others are averaged in, and the barriers are unsound if they are the majority. The optical permittivity is from r²SCAN in VASP.", "check_against_measurements": {"summary": "Barriers for holes were compared with 18 photoemission values from three groups, mostly of simple oxides on GaN. A change of insulator within one group's values was 0.63 eV off, against 1.03 eV for predicting no change, but among the metal oxides alone it was hardly better than predicting no change. Barriers for electrons failed the same check (1.6 eV off, no better than no change), and oxynitrides, the interface's own dipole and the other properties are unchecked.", "properties": {"barrier for holes": {"bar": "missed, with an error in a change of 0.63 eV, where 0.5 was allowed and predicting no change gives 1.03", "least_change_taken_as_resolved": "0.65 eV"}}, "failed": {"barrier for electrons": "an error in a change of 1.63 eV, against a bar of 0.50 and 1.60 for predicting no change"}}, "known_limit": "Against 12 measured cases on GaN and SiC, ten of this method's conduction edges were within about 0.8 eV, as often high as low. MgO's was about 3 eV too low, and that of an oxide of Al and Ti 1.5 eV too high. So a change in the barrier for electrons between insulators was no better than predicting none.", "caveats": ["By our own rule, a cell is partly crystallised if its cations' strongest Bragg peak is over half a perfect crystal's. Glassy ones have 0.15 to 0.4 of it, and some lie between.", "The hybrid's gaps of these glasses can miss those of real films by about 2 eV either way. Silica's is 9.9 eV against a measured 8.9 (Afanas'ev and Stesmans, 2000), and MgO's barriers on GaN are 2.3 eV for holes and 0.1 for electrons, against a measured 1.2 and 2.8 (Supardan and colleagues, 2019)."], "against_photoemission": "This very pair wasn't compared. In the check's Al₂O₃ on GaN, the insulator's conduction edge over the channel's valence edge is 0.13 eV above the median of 3 series of measurements (whose values span 0.8 eV), and the barrier for holes is within 0.1 eV of the median of 2 series of measurements (whose values span 0.8 eV). Nitrogen moves the valence edge, and this design may miss by another amount.", "percent_of_stacks_with_a_gap": 100.0, "channel_gap_ev": 3.154, "values": {"electron_barrier_ev": 2.015, "hole_barrier_ev": 0.646, "insulator_gap_ev": 5.815}, "standard_errors_of_sampling": {"electron_barrier_ev": 0.147, "hole_barrier_ev": 0.166, "insulator_gap_ev": 0.138}, "partly_crystallised_but_counted_with_the_rest": {"stacks": "0 of 10", "cells_of_the_glass": "0 of 6"}, "definitions": "The barrier for holes is the channel's valence edge less the insulator's, and that for electrons is the insulator's conduction edge less the channel's. By our own rule, the glass's valence edge passes over one filled level for every 20 anions, which in oxides usually puts it 0.2 to 0.7 eV under the highest, and with nitrogen can put it further. Its conduction edge passes over up to as many empty levels that are spread over fewer than ten atoms.", "run_times": ["r²SCAN and HSE06 on the channel's crystal in our DFT code (4 atoms): 11 s on 16 vCPUs (Intel Xeon).", "melt, quench and vibrations of the glass with PET-MAD, 6 runs (123 atoms): 2,396 to 3,025 s each on 4 vCPUs (AMD EPYC).", "r²SCAN relaxation of the glass in our DFT code, 6 runs (123 atoms): 190 to 722 s each on 16 vCPUs (Intel Xeon).", "levels of the glass in our DFT code, once with HSE06 and twice with dielectric-dependent PBE0, 6 runs (123 atoms): 408 to 781 s each on 16 vCPUs (Intel Xeon).", "melt and quench of the insulator on the channel with PET-MAD, 10 runs (299 atoms): 729 to 2,832 s each on 16 vCPUs (AMD EPYC, Intel Xeon).", "r²SCAN relaxation of the stack in our DFT code, 10 runs (389 atoms): 439 to 1,139 s each on 16 vCPUs (AMD EPYC, Intel Xeon)."]}